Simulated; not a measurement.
{"formula": "La3Y3MgS8", "space_group": "R-3m", "property": "Bader charges", "method": {"name": "r²SCAN, with Bader's analysis of the density", "program": "our DFT code", "known_error": "In our tests on over 100 crystals, our DFT code's and VASP's mean charges of an element differed by 0.01 e in the median, and by about 0.3 e at most, in perchlorates, where our DFT code's match a calculation with all the electrons."}, "notes": ["Sites are numbered by element in the order of the structure's list, and are given only where an element's atoms differ by 0.05 e or more.", "A Bader charge is not an oxidation state: in a salt it's usually smaller, and in an alloy it also counts how the atoms share the space.", "Our own script averages the atoms' charges, and gives any maximum of the density on a bond between two like atoms of a non-metal or metalloid to those atoms.", "Electrons between the atoms, as in an electride, count as an atom's unless the density has a maximum there."], "structure": {"cell": {"a": 7.928, "c": 20.005}, "sites": [["La", "9d", 0.5, 0, 0.5], ["Y", "9e", 0.5, 0, 0], ["Mg", "3a", 0, 0, 0], ["S", "6c", 0, 0, 0.2567], ["S", "18h", 0.1618, 0.8382, 0.0747]], "relaxed_in": "r²SCAN", "starting_structure": "a calculated one from the Alexandria database"}, "values": {"mean_charges_e": {"La": 1.64, "Y": 1.88, "Mg": 1.71, "S": -1.54}, "charges_of_unlike_sites_e": {"S1": -1.63, "S2": -1.5}, "mean_basin_volumes_Å3": {"La": 22.4, "Y": 15.1, "Mg": 5.9, "S": 30.4}}, "ground_state": {"method": "r²SCAN", "program": "our DFT code", "energy_above_hull_meV_per_atom": 26, "magnetic_order": "none"}, "run_times": {"this_property": ["Our DFT code, r²SCAN single point with Bader charges (15 atoms, 320 k-points): 12 s on 16 vCPUs (AMD EPYC)."]}}